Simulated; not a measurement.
{"formula": "RhPtCuZn", "space_group": "F-43m", "property": "relaxed structure and formation energy", "method": {"name": "r²SCAN", "program": "our DFT code", "known_error": "On alloys and other crystals with few anions or none in our tests, it missed measured formation enthalpies by 0.05 eV per atom and volumes by 1.5% on average. Its competing phases and elements may have used any of our builds. Put on one zero, their energies agreed within 0.13 meV per atom in nine of ten, but about one magnetic run in fifty ended in another state."}, "notes": ["A learned potential took the relaxation's first steps, and DFT finished it. No distortion of lower symmetry was looked for, except any that an order of spins or orbitals brings, so the crystal may be unstable against one.", "The values with spin–orbit coupling rest on a further run, with no atom moved. All the others leave it out. In our tests on six compounds, our DFT code and VASP differed by 0.01 eV per atom on average in the coupling's effect on the formation energy.", "The hull is built from a list of measured and predicted phases of these elements, in the same method. Most of those were relaxed by a learned potential and then loosely by DFT, which in a few left the potential's cell as it was.", "In our tests the cohesive energies of 22 transition metals missed by 0.4 eV per atom on average, and a compound carries its elements' errors in proportion.", "The states at the Fermi level are averaged over about 0.1 eV.", "The formation energy is relative to fcc Rh, fcc Pt, fcc Cu and hcp Zn.", "Our list of phases has no other structure of this formula, so none was compared."], "structure": {"cell": {"a": 5.978}, "sites": [["Rh", "4a", 0, 0, 0], ["Pt", "4b", 0.5, 0.5, 0.5], ["Cu", "4c", 0.25, 0.25, 0.25], ["Zn", "4d", 0.75, 0.75, 0.75]], "relaxed_in": "r²SCAN", "before_relaxation": {"source": "a calculated one from the Alexandria database", "space_group": "F-43m", "cell": {"a": 6.056}, "sites": [["Rh", "4a", 0, 0, 0], ["Pt", "4b", 0.5, 0.5, 0.5], ["Cu", "4c", 0.25, 0.25, 0.25], ["Zn", "4d", 0.75, 0.75, 0.75]]}}, "values": {"formation_energy_eV_per_atom": -0.289, "energy_above_hull_meV_per_atom": 64, "cohesive_energy_eV_per_atom": 4.41, "band_gap_eV": 0.0, "states_at_fermi_level_per_eV_per_atom": 0.74, "unenhanced_sommerfeld_coefficient_mJ_per_K2_per_mol_of_atoms": 1.75, "density_g_per_cm3": 13.27, "volume_Å3_per_atom": 13.35, "magnetic_order": "none", "formation_energy_with_spin_orbit_eV_per_atom": -0.279, "band_gap_with_spin_orbit_eV": 0.0, "states_at_fermi_level_with_spin_orbit_per_eV_per_atom": 0.77, "dimensions_of_bonding": 3, "is_polar": false, "nearest_neighbours_Å": {"Pt–Cu": 2.59, "Pt–Zn": 2.59, "Rh–Cu": 2.59}, "neighbours": {"Rh": "4 Cu at 2.59 Å, 4 Zn at 2.59 Å and 6 Pt at 2.99 Å", "Pt": "4 Cu at 2.59 Å, 4 Zn at 2.59 Å and 6 Rh at 2.99 Å", "Cu": "4 Rh at 2.59 Å, 4 Pt at 2.59 Å and 6 Zn at 2.99 Å", "Zn": "4 Pt at 2.59 Å, 4 Rh at 2.59 Å and 6 Cu at 2.99 Å"}, "lowest_mixture_of_other_formulas": [{"formula": "RhPtZn2", "space_group": "Fm-3m", "share_of_atoms": 0.385, "formation_energy_eV_per_atom": -0.58, "structure_is_from": "the Materials Project"}, {"formula": "PtCu3", "space_group": "Pm-3m", "share_of_atoms": 0.308, "formation_energy_eV_per_atom": -0.158, "structure_is_from": "the Materials Project"}, {"formula": "Pt4CuZn3", "space_group": "I4/mmm", "share_of_atoms": 0.154, "formation_energy_eV_per_atom": -0.532, "structure_is_from": "Alexandria"}, {"formula": "Rh", "share_of_atoms": 0.154}], "energy_above_that_mixture_meV_per_atom": 64}, "notes_on_the_results": {"notes": ["No lower state came from starting with parallel or opposed spins. The first, coarse run had moments, which died in the relaxation."]}, "run_times": {"relaxation_and_ground_state": ["The learned potential PET-MAD, first guess at the structure, which DFT may not use (4 atoms): 14 s on 4 vCPUs (Intel Xeon).", "Our DFT code, r²SCAN single point, 8 runs: from 5 s (4 atoms, 864 k-points, light settings) to 33 s (8 atoms, 432 k-points, spin-polarised, light settings) on 4 vCPUs, summing to 1.8 min.", "Our DFT code, r²SCAN relaxation, 3 runs (4 atoms, 4 steps): from 10 s (9×9×9 k-mesh, spin-polarised) to 20 s (16×16×16 k-mesh) on 4 vCPUs, summing to 49 s.", "Our DFT code, r²SCAN single point with band energies (4 atoms, 9×9×9 k-mesh, bands at 145 k-points): 10 s on 4 vCPUs (Intel Xeon).", "Our DFT code, r²SCAN single point with density of states (4 atoms, 14×14×14 k-mesh): 18 s on 4 vCPUs (Intel Xeon).", "Our DFT code, r²SCAN+SOC single point with density of states (4 atoms, 14×14×14 k-mesh): 12 s on 16 vCPUs (AMD EPYC).", "Together these used 17 vCPU-minutes."]}}